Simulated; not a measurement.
{"formula": "LaGdCu2O4", "space_group": "P-3m1", "property": "effective masses", "method": {"name": "r²SCAN without spin–orbit coupling or phonons, as the bare bands' conductivity masses, averaged over each edge's carriers at 300 K", "program": "The DFT code and BoltzTraP2 26.3.1", "known_error": "We have no test on magnets or on bands as narrow as its holes', whose masses depend strongly on the functional, and whose real carriers often hop as small polarons."}, "notes": ["A carrier's mass is the harmonic mean over directions.", "The distance to the next band is the least at one k-point, among the states within 0.1 eV of the edge.", "The masses are averaged over magnetic domains.", "Spin–orbit coupling on its heavy atoms can change the masses markedly.", "The moments are held in their order, which a real crystal may have lost at 300 K. Another order, even of nearly the same energy, can halve or double a heavy mass.", "The magnetic cell is 4 times as large as the crystal's primitive cell. That folds the bands, so the next band can be the same one, brought from another wavevector.", "The remaining notes are on the crystal's structure and ground state.", "r²SCAN binds monovalent Cu in oxides too weakly against divalent Cu and the metal, by about 0.1 eV for each Cu atom in our test against measurement. So it makes Cu₂O unstable against CuO and Cu, though the real one is stable.", "The gap in r²SCAN is typically 20 to 30% too narrow, by our tests.", "r²SCAN can choose the wrong magnetic order, or give one to a crystal that really has none."], "caution": "Some of these results are doubtful; see the notes after them.", "values": {"electron_mass_mₑ": 1.2, "electron_masses_by_direction_mₑ": {"in the ab plane": 1.1, "along c": 1.5}, "electron_density_of_states_mass_mₑ": 2.4, "effective_density_of_conduction_states_at_300_K_per_cm3": 9.3e+19, "distance_to_the_next_conduction_band_of_its_spin_eV": 0.0, "hole_mass_mₑ": 4.7, "hole_masses_by_direction_mₑ": {"in the ab plane": 8.3, "along c": 2.5}, "hole_density_of_states_mass_mₑ": 7.3, "effective_density_of_valence_states_at_300_K_per_cm3": 4.9e+20, "distance_to_the_next_valence_band_of_its_spin_eV": 0.0}, "structure": {"cell": {"a": 3.735, "c": 11.3}, "sites": [["La", "1a", 0, 0, 0], ["Gd", "1b", 0, 0, 0.5], ["Cu", "2d", "1/3", "2/3", 0.2553], ["O", "2d", "1/3", "2/3", 0.0961], ["O", "2d", "1/3", "2/3", 0.4143]], "relaxed_in": "r²SCAN", "starting_structure": "a calculated one from the Open Quantum Materials Database"}, "ground_state": {"method": "r²SCAN", "program": "dft", "energy_above_hull_meV_per_atom": 39, "magnetic_order": "antiferromagnetic"}, "notes_on_the_results": {"notes": ["A check of the slopes at some points suggests that the interpolation makes the holes about 8% too heavy."]}, "run_times": {"this_property": ["r²SCAN single point with band energies, 11 runs (32 atoms, 144 k-points, spin-polarised): from 1.7 min (bands at 36 k-points) to 5.5 min (bands at 129 k-points) on 16 vCPUs, summing to 37 min.", "BoltzTraP2, band interpolation and Boltzmann transport (32 atoms, 54 bands, 625 irreducible k-points): 26 s on 4 vCPUs (AMD EPYC).", "Together these used 9.9 vCPU-hours."]}}